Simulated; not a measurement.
{"formula": "Ba2In2O5", "space_group": "Pmm2", "property": "surface energy and band edges", "of": {"face": "(1 1 0)", "terminations": ["half a plane of BaO, with InO at 0.83 Å beneath it as cut", "half a plane of BaO, with InO2 at 1.03 Å beneath it as cut"]}, "method": {"name": "r²SCAN on a slab", "program": "dft"}, "notes": ["The cut leaves half of one plane on each side, and a face that ends in a whole plane can have very different values.", "The cut breaks 18.4 Ba–O (2.64 to 3.16 Å) and 7.4 In–O (2.03 to 2.36 Å) bonds per nm², for the two new faces together.", "The slab's two sides differ, so its energy and stress are their means, and any pair of numbers is in the order of the terminations.", "The slab is bare and stoichiometric. A learned potential (PET-OMat) chose its cut and starting positions, from which r²SCAN relaxed it, with its middle held.", "The remaining notes are on the crystal's structure and ground state.", "The gap of an oxide of Zn, Cd, In or tetravalent Sn in r²SCAN is often half the real one."], "caution": "Some of these results are doubtful; see the notes after them.", "values": {"mean_surface_energy_J_per_m2": null, "ionisation_energy_eV": null, "electron_affinity_eV": null}, "structure": {"cell": {"a": 4.12, "b": 8.627, "c": 4.253}, "sites": [["Ba", "2g", 0, 0.2176, 0], ["In", "1c", 0.5, 0, 0.4905], ["In", "1d", 0.5, 0.5, 0.5727], ["O", "1a", 0, 0, 0.5058], ["O", "1b", 0, 0.5, 0.7631], ["O", "1c", 0.5, 0, 0.9905], ["O", "2h", 0.5, 0.2723, 0.4477]], "relaxed_in": "r²SCAN", "starting_structure": "a calculated one from the Alexandria database", "slab": {"atoms": 90, "thickness_A": 18.6, "surface_cell": {"a": 8.51, "b": 10.46, "gamma": 66.0}}}, "ground_state": {"method": "r²SCAN", "program": "dft", "energy_above_hull_meV_per_atom": 60, "magnetic_order": "none"}, "notes_on_the_results": {"notes": ["More than 3.5 Å below the face, neighbouring atoms move 0.5 Å against each other as the slab relaxes, so it may no longer be a piece of this crystal. So its figures are unreliable, and none is given as a value.", "The remaining notes are on the crystal's structure and ground state.", "Another structure of this formula, one from the Materials Project in space group Ima2, lies 59 meV per atom below the crystal."], "on_the_method": {"known_error": "None applies, since it gives no value."}}, "run_times": {"this_property": ["The learned potential PET-OMat, first guess at the structure, which DFT may not use (9 atoms): 7 s on 4 vCPUs (AMD EPYC).", "The learned potential PET-OMat, screening and relaxations of candidate slabs, 6 runs (at most 128 atoms): from 28 s (1 face) to 5.8 min (12 faces) on 16 vCPUs, summing to 12 min.", "r²SCAN single point, 30 runs: from 19 s (9 atoms, 1,404 k-points) to 9.4 min (90 atoms, 42 k-points, cell with vacuum) on 16 vCPUs, summing to 69 min.", "r²SCAN single point, 12 runs: from 14 s (9 atoms, 90 k-points) to 70 s (36 atoms, 15 k-points, cell with vacuum) on 4 vCPUs (Intel Xeon), summing to 6.5 min.", "r²SCAN relaxation in a fixed cell, 10 runs (cell with vacuum): from 21 s (36 atoms, 8 k-points, 9 steps) to 10 min (90 atoms, 20 k-points, 11 steps) on 16 vCPUs, summing to 22 min.", "r²SCAN single point with band energies, 2 runs (28 k-points, bands at 26 k-points, cell with vacuum): 2.0 min (45 atoms) and 2.7 min (54 atoms) on 16 vCPUs (Intel Xeon).", "r²SCAN single point with band energies, 2 runs (9 atoms, bands at 1 k-point): 12 s (75 k-points) and 18 s (120 k-points) on 4 vCPUs (Intel Xeon).", "HSE06 single point with band energies (9 atoms, 120 k-points, bands at 1 k-point): 27 s on 16 vCPUs (Intel Xeon).", "HSE06 single point, 3 runs (cell with vacuum): from 30 s (27 atoms, 8 k-points) to 1.9 min (36 atoms, 15 k-points) on 16 vCPUs, summing to 4.1 min.", "Together these used 30 vCPU-hours.", "These runs were for 10 cuts of its faces together."]}}